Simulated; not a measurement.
{"formula": "Zr3CdH", "space_group": "Pm-3m", "property": "plasma frequency and Fermi velocity", "method": {"name": "r²SCAN", "program": "The DFT code and BoltzTraP2 26.3.1", "known_error": "In our tests on 28 metals, its plasma frequencies missed the measured ones by 13% in the median and were mostly too high, most of all in the magnets Fe and FeSn, at 1.7 and 2.6 times the measured."}, "notes": ["BoltzTraP2 interpolated the bands from 110 irreducible k-points. The sums over the Fermi surface are at 300 K, without spin–orbit coupling. The plasma frequency is Drude's, unscreened. All electrons are taken to have one mean free path λ, which isn't calculated. Correlations that make electrons heavier are left out."], "values": {"plasma_frequency_eV": 3.41, "rms_fermi_velocity_1e5_m_per_s": 4.54, "resistivity_times_mean_free_path_1e-16_ohm_m2": 19.4}, "structure": {"cell": {"a": 4.471}, "sites": [["Zr", "3c", 0, 0.5, 0.5], ["Cd", "1a", 0, 0, 0], ["H", "1b", 0.5, 0.5, 0.5]], "relaxed_in": "r²SCAN", "starting_structure": "a calculated one from the Alexandria database"}, "ground_state": {"method": "r²SCAN", "program": "dft", "energy_above_hull_meV_per_atom": 8, "magnetic_order": "none"}, "notes_on_the_results": {"notes": ["On their own k-mesh, these sums have 0.39 states per eV and atom at the Fermi level."]}, "run_times": {"this_property": ["r²SCAN single point with band energies, 3 runs (5 atoms, 500 k-points): from 3 s (bands at 44 k-points) to 8 s (bands at 320 k-points) on 4 vCPUs (AMD EPYC), summing to 15 s.", "BoltzTraP2, band interpolation and Boltzmann transport, 2 runs (5 atoms, 5 bands): 5 s (44 irreducible k-points) and 5 s (110 irreducible k-points) on 4 vCPUs (AMD EPYC).", "Together these used 1.7 vCPU-minutes."]}}